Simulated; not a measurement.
{"material": "amorphous SiO₂/largely crystalline HfO₂ with an oxide layer of 75% Eu and 25% Ga", "family": "dipole layers between amorphous silica and largely crystalline hafnia", "design": {"dopant": "Ga", "codopant": "Eu", "share": 75}, "added_cations_1e14_per_cm2": {"Eu": 5.44, "Ga": 1.81}, "method": "Learned potentials made this structure. NEP89 quenched the two films, and PET-MAD relaxed them, and then, with every mass set to 25 u, melted the middle of the stack at 5000 K, held it at 3200 K for 4.5 ps, cooled it to 1400 K in 9 ps and then to 100 K, and relaxed it. r²SCAN in VASP at 420 eV (PAW, Γ point, dipole correction) then relaxed it for up to 12 steps, towards 0.12 eV/Å. Atoms tagged 0 stayed where the potentials put them, and those tagged 2 moved as one body. A threshold shift is the vacuum step of a blank, which is the same stack with a layer of HfO₂, less this stack's. The learned potential is poor for open 4f shells, so it melted Y in place of Eu, and only the DFT relaxation tells the two apart. There Eu is trivalent, with its 4f electrons held in the core, so their levels are left out of the gap. Our DFT code has no PAW file of Eu, Gd or Yb with 4f in the core, so VASP calculated these cells. The undoped ones are our DFT code's.", "check_against_measurements": "This method missed its check: for six elements, differences between mean shifts were 0.32 V off, where 0.25 was allowed and predicting no change gives 0.44. That supports a large change's direction, and not its size. The other quantities are unchecked. No measured shift was compared for Eu. No measured shift was compared for Ga.", "limits": "There is no silicon channel, gate metal or fixed charge, and the layer was put at the interface by hand. The potentials have no explicit long-range electrostatics. PET-MAD's energies favour large dipoles more than r²SCAN's do, so it probably exaggerates differences between layers. The slab's free faces can set its gap. The melt's height is fixed by an assumed volume for each oxide, which the added thickness mostly repeats.", "note": "This is one small glass. Its step scatters from glass to glass by 0.6 to 1.2 V, depending on the layer, so only the mean of many is a prediction. A state's shares are of its weight inside VASP's PAW spheres, and another division would give other shares.", "zero_of_the_shifts": "The blank only adds HfO₂ to HfO₂, which should shift nothing, yet its vacuum step lies 0.26 ± 0.05 V from that of the stack with no layer, for an unknown cause. So the zero of these shifts is unsure by about that much, and those from the blank were mostly more negative than the measured ones.", "threshold_shift_of_all_cells_V": {"mean": -0.338, "standard_error": 0.074, "cells": 128, "mean_from_the_stack_with_no_layer": -0.073}, "r2SCAN": {"vacuum_step_hafnia_less_silica_eV": -0.135, "slab_gap_eV": 4.191, "highest_filled_state_shares": {"O": 0.95, "Si": 0.0, "Hf": 0.05, "Eu": 0.0, "Ga": 0.0}, "lowest_empty_state_shares": {"O": 0.43, "Si": 0.15, "Hf": 0.05, "Eu": 0.3, "Ga": 0.07}, "threshold_shift_V": -1.76, "largest_force_left_eV_per_angstrom": 0.224, "dopants": {"Eu": {"effective_coordination_number": 5.1, "oxygen_bond_angstrom": 2.312, "share_of_its_oxygens_on_Si": 0.43, "share_of_its_oxygens_on_Hf": 0.52}, "Ga": {"effective_coordination_number": 4.34, "oxygen_bond_angstrom": 1.893, "share_of_its_oxygens_on_Si": 0.25, "share_of_its_oxygens_on_Hf": 0.62}}, "Si_O_Si_bridges": 43, "oxygens_on_one_Si": 9, "O_O_bonds": 0}, "structure_from_the_learned_potentials": {"cell_angstrom": [10.5, 10.5, 29.0], "elements": "O O O O Si Si O Si Si Si Si O O Si O O O O Si O O O Si O O O Si Si O Si Si Si Si O O O O Si O O O Si O Si O O O O Si O O O O O O Si Si O Si O O O O O Si O O O O Si O O Hf O O O O O O O O O O O O O O Hf O Hf O Hf O O Hf O O O O O Hf Hf O Hf O O O O O Hf O Hf Hf Hf O Hf O Hf O Hf O O O O O O Hf Hf Hf O Hf O O O Hf Hf Hf O O O O Hf Hf O O O O Eu O Eu Eu Eu Eu O O O O O O O O Ga Eu Ga", "tags": "11100110101111110100100100100100010101110111101110000011010011101010010111211112112221122211221212112121222222211222121212121112221211212112111211111111111111111111", "positions_angstrom": [[1.351, 4.611, 11.304], [10.244, 5.708, 13.113], [7.427, 2.598, 16.424], [1.158, 9.436, 7.268], [10.282, 9.322, 8.074], [6.709, 5.795, 12.65], [2.767, 0.791, 13.504], [3.871, 9.848, 6.582], [0.828, 2.482, 15.03], [7.702, 5.45, 6.533], [3.958, 0.179, 9.479], [3.796, 6.928, 10.569], [0.854, 6.791, 9.88], [9.466, 7.159, 13.132], [4.36, 8.602, 12.456], [1.266, 3.595, 13.794], [6.388, 6.367, 6.334], [9.754, 7.864, 11.683], [8.786, 3.986, 8.927], [4.925, 8.612, 6.412], [10.263, 4.471, 9.279], [4.45, 1.598, 8.904], [5.206, 7.167, 7.095], [7.632, 1.72, 12.078], [5.641, 7.363, 8.66], [8.546, 9.056, 5.494], [3.192, 7.532, 11.956], [4.771, 2.083, 7.39], [7.656, 3.997, 5.799], [1.098, 5.206, 9.789], [1.164, 9.407, 5.656], [3.706, 4.853, 7.99], [9.131, 0.048, 5.897], [4.826, 4.948, 9.186], [3.899, 6.18, 7.055], [7.987, 3.54, 10.243], [9.299, 10.493, 7.527], [8.188, 3.205, 11.798], [6.25, 6.208, 11.124], [7.383, 4.281, 12.694], [9.624, 7.906, 7.613], [0.504, 8.122, 10.712], [1.842, 8.461, 11.631], [6.789, 0.667, 12.939], [5.149, 9.758, 10.146], [0.422, 7.996, 5.248], [3.08, 0.621, 10.807], [2.872, 6.523, 13.122], [5.184, 6.372, 9.899], [3.931, 3.467, 7.158], [6.352, 2.299, 7.258], [4.395, 0.877, 6.347], [0.125, 0.099, 5.19], [2.744, 9.601, 5.397], [6.904, 0.782, 14.488], [3.5, 1.407, 12.228], [9.46, 7.758, 5.978], [7.865, 6.816, 13.168], [7.792, 2.586, 6.604], [8.871, 6.288, 5.758], [9.75, 3.249, 12.196], [5.126, 0.696, 12.38], [5.514, 5.589, 13.707], [8.246, 1.367, 5.615], [5.354, 9.616, 11.727], [8.867, 2.793, 7.816], [2.059, 2.341, 16.073], [2.251, 5.004, 8.689], [7.91, 5.144, 8.139], [0.384, 4.332, 12.592], [3.472, 9.816, 8.17], [0.104, 9.303, 9.667], [1.926, 2.54, 18.388], [6.318, 6.206, 16.405], [1.452, 9.543, 23.807], [5.686, 6.121, 19.745], [2.963, 6.078, 16.33], [9.453, 6.292, 15.974], [3.21, 6.098, 20.029], [6.694, 6.044, 23.809], [3.135, 9.589, 20.079], [0.444, 2.639, 19.828], [1.766, 7.792, 21.99], [9.51, 9.548, 23.757], [9.506, 6.052, 23.764], [8.538, 0.87, 18.151], [0.75, 0.837, 18.152], [5.547, 0.795, 23.378], [4.297, 4.302, 21.797], [8.139, 6.048, 22.288], [5.734, 9.62, 19.933], [4.568, 7.933, 19.699], [4.297, 0.795, 21.792], [7.022, 4.297, 21.994], [7.077, 6.152, 18.283], [7.021, 0.796, 21.994], [3.248, 4.159, 18.25], [4.253, 6.055, 23.755], [8.41, 6.001, 20.171], [9.992, 3.173, 15.679], [5.551, 4.296, 23.381], [4.529, 0.755, 19.646], [7.021, 7.796, 21.996], [4.615, 4.294, 19.672], [1.77, 0.795, 21.99], [9.549, 0.796, 21.803], [9.508, 2.546, 23.758], [6.696, 9.546, 23.81], [1.767, 4.299, 21.984], [2.885, 9.544, 22.274], [4.254, 9.547, 23.747], [9.865, 0.813, 19.694], [1.7, 9.468, 18.214], [0.304, 0.794, 23.384], [9.548, 4.299, 21.805], [5.546, 7.796, 23.382], [0.41, 9.483, 19.786], [0.305, 4.295, 23.385], [8.5, 7.71, 18.266], [0.302, 7.793, 23.388], [0.504, 5.934, 19.974], [1.451, 6.041, 23.808], [8.414, 9.616, 20.106], [1.451, 2.548, 23.801], [8.58, 4.472, 18.059], [6.029, 4.216, 18.083], [7.135, 2.499, 18.438], [2.887, 6.046, 22.276], [8.137, 9.546, 22.286], [4.254, 2.547, 23.746], [9.822, 4.364, 19.743], [6.695, 2.546, 23.805], [5.644, 2.485, 19.882], [0.78, 7.576, 18.175], [8.139, 2.546, 22.284], [9.894, 7.636, 19.735], [2.886, 2.548, 22.272], [5.908, 8.036, 18.037], [8.404, 2.583, 20.106], [9.549, 7.793, 21.804], [0.744, 4.401, 17.893], [2.153, 6.021, 18.209], [7.292, 9.552, 18.387], [4.296, 7.795, 21.794], [3.109, 2.435, 20.119], [3.471, 9.534, 15.576], [6.885, 9.654, 12.262], [3.506, 4.476, 13.791], [3.299, 7.974, 18.093], [8.721, 0.955, 15.85], [1.513, 9.652, 14.451], [4.466, 7.566, 16.218], [4.129, 1.136, 15.95], [10.028, 8.223, 14.216], [0.213, 1.04, 14.588], [0.633, 9.283, 16.393], [5.944, 0.753, 17.926], [8.215, 9.39, 16.414], [4.608, 3.154, 15.145], [3.276, 0.866, 17.989], [3.693, 2.971, 12.214], [9.599, 8.12, 16.191], [6.353, 4.243, 15.598], [9.864, 4.72, 16.677]]}, "structure_after_r2SCAN": {"cell_angstrom": [10.5, 10.5, 29.0], "elements": "O O O O Si Si O Si Si Si Si O O Si O O O O Si O O O Si O O O Si Si O Si Si Si Si O O O O Si O O O Si O Si O O O O Si O O O O O O Si Si O Si O O O O O Si O O O O Si O O Hf O O O O O O O O O O O O O O Hf O Hf O Hf O O Hf O O O O O Hf Hf O Hf O O O O O Hf O Hf Hf Hf O Hf O Hf O Hf O O O O O O Hf Hf Hf O Hf O O O Hf Hf Hf O O O O Hf Hf O O O O Eu O Eu Eu Eu Eu O O O O O O O O Ga Eu Ga", "tags": "11100110101111110100100100100100010101110111101110000011010011101010010111211112112221122211221212112121222222211222121212121112221211212112111211111111111111111111", "positions_angstrom": [[1.408, 4.69, 11.23], [10.266, 5.747, 12.972], [7.617, 2.4, 16.196], [1.158, 9.436, 7.268], [10.282, 9.322, 8.074], [6.699, 5.864, 12.592], [3.044, 0.738, 13.508], [3.871, 9.848, 6.582], [0.95, 2.437, 14.814], [7.702, 5.45, 6.533], [3.955, 0.181, 9.465], [3.809, 6.89, 10.583], [0.88, 6.854, 9.769], [9.474, 7.18, 13.028], [4.428, 8.664, 12.346], [1.319, 3.619, 13.639], [6.388, 6.367, 6.334], [9.753, 7.861, 11.563], [8.786, 3.986, 8.927], [4.925, 8.612, 6.412], [10.242, 4.516, 9.277], [4.45, 1.598, 8.904], [5.206, 7.167, 7.095], [7.75, 1.766, 12.246], [5.641, 7.363, 8.66], [8.546, 9.056, 5.494], [3.227, 7.581, 11.938], [4.771, 2.083, 7.39], [7.656, 3.997, 5.799], [1.091, 5.263, 9.744], [1.164, 9.407, 5.656], [3.706, 4.853, 7.99], [9.131, 0.048, 5.897], [4.839, 4.939, 9.167], [3.899, 6.18, 7.055], [7.968, 3.502, 10.226], [9.299, 10.493, 7.527], [8.209, 3.244, 11.795], [6.31, 6.214, 11.044], [7.372, 4.326, 12.679], [9.624, 7.906, 7.613], [0.532, 8.152, 10.654], [1.874, 8.496, 11.558], [6.789, 0.656, 12.885], [5.192, 9.757, 10.025], [0.422, 7.996, 5.248], [3.108, 0.614, 10.8], [2.871, 6.721, 13.207], [5.188, 6.361, 9.884], [3.931, 3.467, 7.158], [6.352, 2.299, 7.258], [4.395, 0.877, 6.347], [0.125, 0.099, 5.19], [2.744, 9.601, 5.397], [6.717, 0.608, 14.444], [3.588, 1.46, 12.186], [9.46, 7.758, 5.978], [7.878, 6.855, 13.076], [7.792, 2.586, 6.604], [8.871, 6.288, 5.758], [9.781, 3.324, 12.096], [5.23, 0.766, 12.172], [5.493, 5.769, 13.635], [8.246, 1.367, 5.615], [5.431, 9.65, 11.594], [8.867, 2.793, 7.816], [2.232, 2.422, 15.798], [2.251, 5.004, 8.689], [7.91, 5.144, 8.139], [0.436, 4.382, 12.491], [3.472, 9.816, 8.17], [0.12, 9.361, 9.648], [2.155, 2.455, 18.078], [6.628, 6.091, 16.168], [1.649, 9.438, 23.473], [5.87, 6.0, 19.492], [3.198, 5.857, 16.008], [9.688, 6.205, 15.625], [3.4, 5.99, 19.746], [6.892, 5.939, 23.475], [3.326, 9.478, 19.713], [0.648, 2.546, 19.49], [1.964, 7.687, 21.656], [9.707, 9.442, 23.423], [9.703, 5.947, 23.43], [8.766, 0.722, 17.896], [1.023, 0.738, 17.867], [5.744, 0.69, 23.044], [4.494, 4.197, 21.463], [8.336, 5.943, 21.954], [5.91, 9.504, 19.659], [4.768, 7.802, 19.4], [4.494, 0.69, 21.458], [7.22, 4.192, 21.66], [7.297, 6.024, 18.066], [7.219, 0.691, 21.659], [3.472, 4.076, 17.972], [4.45, 5.95, 23.421], [8.621, 5.924, 19.844], [10.094, 3.078, 15.454], [5.748, 4.191, 23.047], [4.719, 0.653, 19.348], [7.218, 7.692, 21.662], [4.836, 4.172, 19.385], [1.967, 0.69, 21.656], [9.746, 0.691, 21.469], [9.706, 2.441, 23.424], [6.893, 9.442, 23.476], [1.964, 4.194, 21.65], [3.082, 9.439, 21.94], [4.451, 9.442, 23.413], [10.123, 0.699, 19.383], [1.932, 9.349, 17.865], [0.501, 0.689, 23.05], [9.745, 4.194, 21.47], [5.744, 7.691, 23.048], [0.628, 9.377, 19.44], [0.502, 4.19, 23.051], [8.796, 7.59, 17.901], [0.499, 7.688, 23.054], [0.715, 5.832, 19.645], [1.648, 5.936, 23.474], [8.631, 9.456, 19.807], [1.649, 2.443, 23.467], [8.796, 4.391, 17.764], [6.294, 4.118, 17.869], [7.34, 2.367, 18.186], [3.084, 5.941, 21.942], [8.334, 9.441, 21.952], [4.451, 2.442, 23.412], [10.039, 4.255, 19.433], [6.893, 2.441, 23.471], [5.845, 2.362, 19.595], [1.044, 7.476, 17.867], [8.336, 2.441, 21.95], [10.136, 7.55, 19.424], [3.083, 2.443, 21.938], [6.148, 7.88, 17.812], [8.625, 2.493, 19.795], [9.746, 7.688, 21.47], [0.968, 4.32, 17.594], [2.371, 5.91, 17.962], [7.438, 9.452, 18.153], [4.493, 7.69, 21.46], [3.314, 2.339, 19.812], [3.459, 9.385, 15.535], [6.961, 9.687, 12.127], [3.481, 4.554, 14.054], [3.531, 7.762, 17.788], [8.914, 0.732, 15.611], [1.623, 9.518, 14.244], [4.734, 7.429, 15.862], [4.443, 1.018, 15.625], [10.003, 8.283, 14.062], [0.406, 0.996, 14.312], [0.59, 9.271, 16.204], [6.173, 0.618, 17.702], [8.146, 9.248, 16.158], [4.893, 3.122, 14.953], [3.525, 0.848, 17.682], [3.695, 3.02, 12.208], [9.615, 8.015, 16.054], [6.735, 4.138, 15.276], [10.076, 4.662, 16.404]]}, "run_times": ["melt and quench of 2 cells with the learned potential PET-MAD, 64 runs (164 atoms): 2,820 to 4,438 s each on 4 vCPUs (AMD EPYC, Intel Xeon).", "r²SCAN relaxation in VASP, 128 runs (164 atoms): 998 to 4,667 s each on 16 vCPUs (AMD EPYC, Intel Xeon).", "HSE06 single point in VASP, 4 runs (164 atoms): 1,735 to 1,908 s each on 16 vCPUs (AMD EPYC, Intel Xeon)."]}